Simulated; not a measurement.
{"formula": "TeI4", "space_group": "I4_1/amd", "property": "the gap and the moments in a hybrid functional", "method": {"name": "a hybrid functional, starting from the crystal as relaxed in r²SCAN+rVV10", "program": "dft", "settings": {"hybrid": "r2SCANh"}, "run_in": "r²SCANh", "as_run": ["The DFT code calculated the crystal as relaxed in r²SCAN+rVV10, with no atom moved, in r²SCANh, which has 10% exact exchange at every range, with the rest of exchange and correlation from r²SCAN."], "in_general": "Bands and any moments are made self-consistent in the hybrid from the ground state's magnetic order, with atoms held and without spin–orbit coupling. The less a crystal screens, the more exact exchange it needs. In our tests against 125 nonmagnetic solids' measured gaps, HSE06 was mostly nearer where PBE0 gave under 5 eV, which averaged 0.5 too wide. PBE0 was nearer above. Beyond 6.5 eV both fell short. The DFT code gives the levels and the moments, and our own scripts find the band edges among them.", "caveats": ["Spin–orbit coupling, which is left out, may narrow this gap. In our tests on 207 iodides, pooled over methods from PBE and r²SCAN to hybrids and G₀W₀, it took 0.2 eV off the gap in the median, and up to 0.5."]}, "notes": ["The DFT code calculated the crystal as relaxed in r²SCAN+rVV10, with no atom moved, in r²SCANh, which has 10% exact exchange at every range, with the rest of exchange and correlation from r²SCAN."], "values": {"band_gap_by_r²SCANh_in_eV": 2.27}, "structure": {"origin_choice": 2, "cell": {"a": 16.895, "c": 11.79}, "sites": [["Te", "16h", 0, 0.1106, 0.229], ["I", "16h", 0, 0.12, 0.5051], ["I", "16h", 0, 0.1261, -0.005], ["I", "32i", 0.1237, 0.0015, 0.2399]], "relaxed_in": "r²SCAN+rVV10", "starting_structure": "a calculated one from the Materials Project"}, "notes_on_the_results": {"notes": ["Band gap (r²SCANh): 2.27 eV, indirect, from the zone-boundary point k = (0.5, 0, 0.5) to a point near k = (0, 0, 0.53). At their nearest, the two edges' k-points lie 0.19 Å⁻¹ apart. The least direct gap is 2.30 eV, at a point near k = (0.31, 0, 0.47). Spin–orbit coupling, which is left out, may narrow this gap. In our tests on 207 iodides, pooled over methods from PBE and r²SCAN to hybrids and G₀W₀, it took 0.2 eV off the gap in the median, and up to 0.5. r²SCAN+rVV10's own gap is 1.75 eV, and its least direct gap is 1.79 eV. Here k is in the reciprocal axes of the conventional cell."]}, "run_times": {"this_calculation": ["r²SCANh single point with band energies (40 atoms, 3 k-points, bands at 3 k-points): 77 s on 32 vCPUs (AMD EPYC)."]}}